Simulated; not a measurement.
{"formula": "TiGeO4", "space_group": "Cmmm", "property": "point defect", "of": {"defect": "Ge on Ti's site"}, "method": {"name": "r²SCAN supercell at one k-point, searched from several starting structures in PBEsol, corrected for its size, and set against HSE06's band edges", "program": "VASP 6.6.1, with our DFT code for the band edges and the permittivity, and pydefect 0.10.1 for the correction", "known_error": "This sort of defect wasn't checked systematically, but donors' levels deeper than 0.1 eV were 0.4 eV from measured ones on average, and anion vacancies' 0.6 eV, and localised holes were up to 0.8 eV too deep; formation energies were 0.5 eV off for Schottky and Frenkel pairs, nearly all in halides, and a like calculation of neutral oxygen vacancies was 0.8 eV off."}, "notes": ["Charges from +2 to −2 were calculated, in a supercell of 78 atoms whose images lie 9.5 Å apart. There, at one mean-value k-point, away from Γ, VASP relaxed 15 defect structures with PBEsol, and then, with r²SCAN, the best at each charge that the defect held. A relaxation stops, often at its first step in the second functional, once it is predicted to gain under 4 meV more in the first or 8 meV in the second, and that gain is counted. One that runs out of steps may have up to 50 meV left. The size correction (after Kumagai and Oba) uses a static permittivity of 23 to 109 by axis.", "The remaining notes are on the crystal's structure and ground state.", "The gap in r²SCAN is typically 20 to 30% too narrow, by our tests."], "caution": "Some of these results are doubtful; see the notes after them.", "structure": {"cell": {"a": 6.384, "b": 6.42, "c": 2.894}, "sites": [["Ti", "2a", 0, 0, 0], ["Ge", "2c", 0.5, 0, 0.5], ["O", "4h", 0.2002, 0, 0.5], ["O", "4i", 0, 0.3098, 0]], "relaxed_in": "r²SCAN", "starting_structure": "a calculated one, made by putting other elements into a structure from the Materials Project or the Crystallography Open Database and relaxing it with the learned potential PET-OMat"}, "values": {"host_band_gap_eV": 2.9, "stable_charges": [1, 0], "transition_levels": [{"charges": "+1/0", "above_valence_band_eV": 0.13, "below_conduction_band_eV": 2.77}], "formation_energy_with_fermi_level_at_valence_band_top_eV": {"+1": -0.06, "0": 0.07}, "formation_energy_with_fermi_level_in_mid_gap_eV": 0.07, "growth_for_these_energies": {"favours_the_defect": "most", "chemical_potentials_from_elements_at_0_K_eV": {"Ge": -3.25, "Ti": -7.78}, "in_equilibrium_with": ["the phases into which the crystal would decompose, in its place", "solid GeO₂ from the Materials Project", "solid TiO₂ from the Materials Project"]}, "unpaired_electrons": {"+1": 1, "0": 0}}, "ground_state": {"method": "r²SCAN", "program": "our DFT code", "energy_above_hull_meV_per_atom": 15, "magnetic_order": "none"}, "notes_on_the_results": {"notes": ["Aligned by the mean electrostatic potential, HSE06's valence-band top lies 0.77 eV below r²SCAN's, and its conduction-band bottom 0.44 eV above r²SCAN's, whose gap is 1.68 eV with the supercell's settings. Unless it is said below, a deep level stays put while those edges move, so its depth changes by that edge's shift.", "At the level (+1/0) the hole is localised on a single O (one with 3 Ge neighbours). Its energy is taken from the orbital that it empties, in the distorted cell with that orbital filled, since r²SCAN would spread it out, and moves with the valence-band top from r²SCAN to HSE06. In our tests holes that spread this far over their neighbours came out 0.2 to 0.3 eV too deep in a cell of the usual size.", "At a charge of 0, it has 6 O at 1.88 to 1.94 Å, where Ti had 6 O at 1.93 to 1.99 Å. At a charge of +1 the defect has the localised hole. 56% of its orbital is on one O. The O's 3 bonds to Ge, of 1.91 to 1.94 Å, lengthen by 0.08 Å.", "These energies put the crystal 15 meV per atom above its competing phases of other formulas, which is within the functional's error, so it is taken as level with them, which narrows the chemical potentials' range or fixes them.", "These further numbers aren't settled. The distortion that traps the hole costs 0.71 eV, so that its light would peak at 2.06 eV.", "O₂ is taken as no richer than at 1000 K and 1 bar, and all else is at 0 K. With the Fermi level less than 0.06 eV above the valence-band top its energy is below zero, so it would form until it had pushed the Fermi level back.", "At a charge of +1 the hole is no deeper than so loose a carrier can come out too deep, so it may not be localised at all. An electron that might trap itself beside it wasn't sought. Only the nearest neighbours are listed, so longer bonds may be left out. In such a compound of Ti, HSE06's gap may be too wide as well as too narrow, and the levels' depths err with it. The edges' error also passes into the formation energies of charged states, and of those with a shallow or localised carrier."]}, "run_times": {"this_property": ["Our DFT code, r²SCAN single point (6 atoms, 144 k-points): 5 s on 4 vCPUs (Intel Xeon 6975P-C).", "Our DFT code, HSE06 single point with band energies (6 atoms, 200 k-points, bands at 1 k-point): 20 s on 16 vCPUs (Intel Xeon).", "Our DFT code, r²SCAN single point with band energies (6 atoms, 432 k-points, bands at 4 k-points): 5 s on 4 vCPUs (AMD EPYC 9R45).", "Our DFT code, r²SCAN DFPT Γ-point phonons, permittivity and Born charges with their ground state (6 atoms, 252 k-points, further k-points of its own for the field's response): 43 s on 4 vCPUs (Intel Xeon 6975P-C).", "Our DFT code, r²SCAN DFPT Γ-point phonons with their ground state (6 atoms, 1,000 k-points): 91 s on 4 vCPUs (Intel Xeon Platinum 8488C).", "pydefect, finite-size charge corrections, 17 runs: 2 to 9 s each on 4 vCPUs (AMD EPYC), summing to 56 s.", "Its runs, timed or not, include those on the perfect crystal, and any on an element, but not those behind its hull of competing phases."]}}